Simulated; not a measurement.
{"formula": "CaCu2O3", "space_group": "Cmmm", "property": "electronic permittivity and Born charges", "method": {"name": "HSE06 perturbation theory, with the ions held, on the structure from r²SCAN, in its magnetic order and averaged over that order's domains", "program": "dft", "known_error": "In our tests of HSE06 on 15 magnetic insulators, beside four in which it gave no value or didn't finish, the electronic permittivity was typically 6% from the measured one, and no crystal's mean error was much over 10%, except in two compounds of Eu, whose values were 20 and 51% too high."}, "notes": ["The indices and the reflectance, at normal incidence, hold well below the gap and above the vibrations, and the polarisability is by Clausius and Mossotti's relation. A single permittivity is a mean over directions, and the single index and the reflectance follow from the mean electronic permittivity. The principal indices are listed lowest first, and the birefringence is their spread.", "Tensors have x along a and y in the plane of a and b, and a Born tensor is that of the atom at its site's listed position, with a row for each direction of the field. An element's sites are numbered in the structure's order.", "The structure's stability wasn't tested in HSE06.", "The remaining notes are on the crystal's structure and ground state.", "r²SCAN can choose the wrong magnetic order, or give one to a crystal that really has none."], "caution": "Some of these results are doubtful; see the notes after them.", "values": {"electronic_permittivity": 4.76, "refractive_index": 2.18, "principal_refractive_indices": [1.84, 2.242, 2.421], "birefringence": 0.581, "reflectance_below_the_gap": 0.138, "electronic_polarisability_Å3_per_formula_unit": 9.44, "electronic_permittivity_tensor": [[5.86, 0, 0], [0, 5.03, 0], [0, 0, 3.39]], "born_charges_e": [{"site": "Ca", "mean": 2.5, "tensor": [[2.29, 0, 0], [0, 2.51, 0], [0, 0, 2.69]]}, {"site": "Cu", "mean": 1.86, "tensor": [[2.58, 0, 0], [0, 2.38, 0], [0, 0, 0.63]]}, {"site": "O1", "mean": -2.08, "tensor": [[-1.83, 0, 0], [0, -2.85, 0], [0, 0, -1.56]]}, {"site": "O2", "mean": -2.07, "tensor": [[-2.81, 0, 0], [0, -2.21, 0], [0, 0, -1.2]]}]}, "structure": {"cell": {"a": 3.871, "b": 11.393, "c": 3.224}, "sites": [["Ca", "2a", 0, 0, 0], ["Cu", "4j", 0, 0.334, 0.5], ["O", "2c", 0.5, 0, 0.5], ["O", "4j", 0, 0.166, 0.5]], "relaxed_in": "r²SCAN", "starting_structure": "a calculated one from the Open Quantum Materials Database"}, "ground_state": {"method": "r²SCAN", "program": "dft", "energy_above_hull_meV_per_atom": 41, "magnetic_order": "antiferromagnetic"}, "notes_on_the_results": {"notes": ["Where the gap without exact exchange is narrow or closed, as it is here, HSE06's electronic permittivity can be far off.", "The remaining notes are on the crystal's structure and ground state.", "Without a U, the gap in r²SCAN of a compound with moments on an open d shell can be several times too narrow."]}, "run_times": {"this_property": ["HSE06 single point (12 atoms, 60 k-points, spin-polarised): 25 s on 16 vCPUs (AMD EPYC).", "HSE06 DFPT permittivity and Born charges with their ground state (12 atoms, 60 k-points, spin-polarised): 13 min on 32 vCPUs (AMD EPYC).", "Together these used 7.1 vCPU-hours."]}}